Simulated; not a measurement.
{"formula": "Pd8GeBi2", "space_group": "C2/m", "property": "relaxed structure and formation energy", "method": {"name": "r²SCAN", "program": "dft", "known_error": "On alloys and other crystals with few anions or none in our tests, it missed measured formation enthalpies by 0.05 eV per atom and volumes by 1.5% on average. Its competing phases and elements may have used any of our builds. Put on one zero, their energies agreed within 0.13 meV per atom in nine of ten, but about one magnetic run in fifty ended in another state."}, "notes": ["A learned potential took the relaxation's first steps, and DFT finished it. No distortion of lower symmetry was looked for, except any that an order of spins or orbitals brings, so the crystal may be unstable against one.", "The values with spin–orbit coupling rest on a further run, with no atom moved. All the others leave it out. In our tests on four compounds of Pb, formation energies lay 0.12 eV per atom below measured enthalpies on average without the coupling, and 0.03 below with it.", "The hull is built from a list of measured and predicted phases of these elements, in the same method. Most of those were relaxed by a learned potential and then loosely by DFT, which in a few left the potential's cell as it was.", "In our tests the cohesive energies of 22 transition metals missed by 0.4 eV per atom on average, and a compound carries its elements' errors in proportion.", "Without spin–orbit coupling, which lowers free atoms of Tl, Pb, Bi and Po, the cohesive energy is too high.", "The states at the Fermi level are averaged over about 0.1 eV.", "A label such as Pd1 counts that element's sites, in the structure's order.", "The formation energy is relative to fcc Pd (ferromagnetic in r²SCAN, unlike the real metal; the moments lower that metal by about 10 meV per Pd atom), diamond Ge and rhombohedral Bi.", "Our list of phases has no other structure of this formula, so none was compared."], "values": {"formation_energy_eV_per_atom": -0.283, "energy_above_hull_meV_per_atom": 40, "cohesive_energy_eV_per_atom": 4.03, "band_gap_eV": 0.0, "states_at_fermi_level_per_eV_per_atom": 0.35, "unenhanced_sommerfeld_coefficient_mJ_per_K2_per_mol_of_atoms": 0.83, "density_g_per_cm3": 11.9, "volume_Å3_per_atom": 17.03, "magnetic_order": "none", "formation_energy_with_spin_orbit_eV_per_atom": -0.245, "band_gap_with_spin_orbit_eV": 0.0, "states_at_fermi_level_with_spin_orbit_per_eV_per_atom": 0.35, "dimensions_of_bonding": 3, "is_polar": false, "nearest_neighbours_Å": {"Pd–Ge": 2.47, "Pd–Bi": 2.7}, "neighbours": {"Pd1": "1 Ge at 2.51 Å, 9 Pd (6 at 2.77 to 2.95 and 3 at 3.33 to 3.43 Å) and 2 Bi at 2.90 Å", "Pd2": "1 Ge at 2.47 Å, 6 Pd (2 at 2.76, 3 at 2.91 and 1 at 2.96 Å) and 3 Bi (2 at 2.77 and 1 at 2.85 Å)", "Pd3": "3 Bi (1 at 2.70 and 2 at 2.96 Å) and 7 Pd at 2.76 to 2.96 Å", "Pd4": "2 Ge at 2.62 Å, 1 Bi at 2.76 Å and 10 Pd at 2.77 to 3.33 Å", "Ge": "8 Pd (2 at 2.47, 2 at 2.51 and 4 at 2.62 Å) [distorted cube]", "Bi": "9 Pd at 2.70 to 2.96 Å"}, "shortest_distances_of_other_pairs_Å": {"Bi–Bi": 3.71}, "lowest_mixture_of_other_formulas": [{"formula": "Pd5Bi2", "space_group": "C2/m", "share_of_atoms": 0.636, "formation_energy_eV_per_atom": -0.256, "structure_is_from": "the Materials Project"}, {"formula": "Pd3Ge", "space_group": "Pnma", "share_of_atoms": 0.364, "formation_energy_eV_per_atom": -0.439, "structure_is_by_analogy": true}], "energy_above_that_mixture_meV_per_atom": 40}, "structure": {"cell": {"a": 14.88, "b": 4.349, "c": 5.992, "beta": 105.01}, "sites": [["Pd", "4i", 0.0833, 0, 0.4216], ["Pd", "4i", 0.155, 0, 0.9223], ["Pd", "4i", 0.3326, 0, 0.7878], ["Pd", "4i", 0.4772, 0, 0.2222], ["Ge", "2a", 0, 0, 0], ["Bi", "4i", 0.3067, 0, 0.3255]], "relaxed_in": "r²SCAN", "before_relaxation": {"source": "a calculated one from the Alexandria database", "space_group": "C2/m", "cell": {"a": 15, "b": 4.422, "c": 5.924, "beta": 102.99}, "sites": [["Pd", "4i", 0.0837, 0, 0.4212], ["Pd", "4i", 0.1553, 0, 0.9171], ["Pd", "4i", 0.3376, 0, 0.797], ["Pd", "4i", 0.4759, 0, 0.2317], ["Ge", "2a", 0, 0, 0], ["Bi", "4i", 0.3011, 0, 0.3253]]}}, "notes_on_the_results": {"notes": ["No lower state came from starting with parallel spins."]}, "run_times": {"relaxation_and_ground_state": ["The learned potential PET-MAD, first guess at the structure, which DFT may not use (11 atoms): 15 s on 4 vCPUs (Intel Xeon).", "r²SCAN single point, 2 runs (11 atoms): 15 s (200 k-points, light settings) and 20 s (64 k-points, spin-polarised) on 4 vCPUs.", "r²SCAN single point, 3 runs (11 atoms): from 9 s (200 k-points, spin-polarised, light settings) to 16 s (512 k-points) on 16 vCPUs (AMD EPYC), summing to 34 s.", "r²SCAN relaxation, 2 runs (11 atoms): 12 s (200 k-points, 6 steps) and 28 s (512 k-points, 5 steps) on 16 vCPUs.", "r²SCAN single point with band energies (11 atoms, 240 k-points, bands at 348 k-points): 14 s on 16 vCPUs (AMD EPYC).", "r²SCAN single point with density of states (11 atoms, 135 k-points, 1,080-point k-mesh for the density of states): 13 s on 16 vCPUs (AMD EPYC).", "r²SCAN+SOC single point with density of states (11 atoms, 135 k-points, 1,080-point k-mesh for the density of states): 58 s on 16 vCPUs (AMD EPYC).", "Together these used 46 vCPU-minutes."]}}